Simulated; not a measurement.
{"formula": "Y3Sb2Se", "space_group": "P-3m1", "property": "Mössbauer parameters", "of": {"nucleus": "121Sb"}, "method": {"name": "r²SCAN+rVV10", "program": "dft", "known_error": "In our tests its isomer shifts missed 16 measured ones by 0.5 mm/s on average, and its quadrupole couplings missed 83 measured ones of various elements, three of them Sb's, by 10% in the median."}, "notes": ["The parameters are for atoms at rest. Velocities are for the γ ray of 37.13 keV. The coupling is eQVzz, for the ground level's tabulated quadrupole moment Q of −543 mb (Stone, IAEA, INDC(NDS)-0833, 2021).", "The isomer shift is against InSb, from the density at the nucleus by a straight line that is fitted to the measured shifts of 16 sites. In our tests that line put InSb itself at +0.47 mm/s, and not at zero. How well it ranks similar crystals hasn't been tested.", "Spin–orbit coupling is left out, which can move the gradients at and beside Sb. In our tests it moved some heavy elements' by next to nothing, and Bi's in Bi₂Se₃ by over half."], "values": {"sites": {"Sb": {"isomer_shift_mm_per_s": 1.62, "quadrupole_coupling_mm_per_s": -0.65, "Vzz_1e21_V_per_m2": 1.49, "asymmetry": 0, "Vzz_axis": "along c"}}}, "structure": {"cell": {"a": 4.275, "c": 10.446}, "sites": [["Y", "1a", 0, 0, 0], ["Y", "2d", "1/3", "2/3", 0.3422], ["Sb", "2d", "1/3", "2/3", 0.8264], ["Se", "1b", 0, 0, 0.5]], "relaxed_in": "r²SCAN+rVV10", "starting_structure": "a calculated one from the Open Quantum Materials Database"}, "ground_state": {"method": "r²SCAN+rVV10", "program": "dft", "energy_above_hull_meV_per_atom": 10, "magnetic_order": "none"}, "notes_on_the_results": {"notes": ["By Löwdin's projections, Sb's valence shell holds 1.51 s and 4.00 p electrons, of which the p orbital along the axis of Vzz holds 1.34 electrons, and the two across it 1.33 each on average. These counts move charge from anions to cations, so they compare only between sites with like neighbours, and to about 0.03 electron. In our tests an imbalance of under 0.2 electron followed the gradient poorly. In a few test crystals an s electron was worth about −19 mm/s of shift, and a p electron +1.", "The remaining notes are on the crystal's structure and ground state.", "The crystal lies 10 meV per atom above another structure of this formula, one from OQMD in space group Immm."]}, "run_times": {"this_property": ["r²SCAN+rVV10 single point with electric field gradients, 2 runs (6 atoms): 7 s (1,125 k-points) and 13 s (2,888 k-points) on 16 vCPUs (AMD EPYC).", "r²SCAN+rVV10 single point (6 atoms, 576 k-points): 21 s on 4 vCPUs (AMD EPYC).", "Together these used 6.7 vCPU-minutes."]}}